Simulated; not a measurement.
{"formula": "VO2", "space_group": "P2_1/c", "property": "electric field gradients and quadrupole couplings", "method": {"name": "r²SCAN+U (U = 1 eV on V)", "program": "dft", "known_error": "In our tests on 74 crystals, none a known magnet or with a U, 83 quadrupole couplings lay typically 10% from the measured ones, but small ones can be far off, and in four salts with nearly degenerate d orbitals Fe's Mössbauer splittings were mostly 1.6 to 3 times too large."}, "notes": ["The gradients are for atoms at rest. Vzz is the tensor's principal value of largest size. A coupling is the size of eQVzz/h, for the isotope's tabulated quadrupole moment Q (Stone, IAEA, INDC(NDS)-0833, 2021). A site's number counts its element's sites in the structure's order.", "The gradients are those of the magnetic state, whose order, uneven filling of the orbitals or slight distortion can give a site a gradient or an asymmetry that the structure's symmetry forbids. Where it makes a site's atoms differ, the largest is given. An NQR line leaves out the hyperfine field of that order, which would split it.", "The remaining notes are on the crystal's structure and ground state.", "r²SCAN+U can choose the wrong magnetic order, or give one to a crystal that really has none.", "A U can give moments to a compound with one d electron that really has none, as it does the metal SrVO₃, and VO₂, whose ions really pair."], "caution": "The crystal's structure or ground state is in some doubt; see the notes after the results.", "structure": {"cell": {"a": 5.362, "b": 4.458, "c": 5.351, "beta": 111.95}, "sites": [["V", "4e", 0.2482, 0.01, 0.2363], ["O", "4e", 0.1021, 0.7019, 0.4053], ["O", "4e", 0.4018, 0.2006, 0.6085]], "relaxed_in": "r²SCAN+U (U = 1 eV on V)", "starting_structure": "a measured one from the Crystallography Open Database"}, "values": {"sites": {"V": {"Vzz_1e21_V_per_m2": 4.36, "asymmetry": 0.32, "Vzz_axis": "towards a neighbouring O", "isotope": "51V", "quadrupole_coupling_size_MHz": 5.48, "highest_NQR_line_MHz": 1.16}, "O1": {"Vzz_1e21_V_per_m2": -2.54, "asymmetry": 0.45, "isotope": "17O", "quadrupole_coupling_size_MHz": 1.57, "highest_NQR_line_MHz": 0.455}, "O2": {"Vzz_1e21_V_per_m2": -2.61, "asymmetry": 0.22, "isotope": "17O", "quadrupole_coupling_size_MHz": 1.62, "highest_NQR_line_MHz": 0.481}}}, "ground_state": {"method": "r²SCAN+U", "program": "dft", "energy_above_hull_meV_per_atom": 0, "magnetic_order": "ferromagnetic", "kind_of_order_is_decided_in_this_method": false}, "notes_on_the_results": {"notes": ["By Löwdin's projections, V's d orbitals hold 3.12 electrons, and dxy + dx²−y² − (dxz + dyz)/2 − dz² is +0.54, with z along the axis of Vzz. These counts move charge from anions to cations, so they compare only between sites with like neighbours, and to about 0.03 electron. A positive imbalance makes Vzz more positive, but uneven p orbitals, which aren't counted, often outweigh it.", "The remaining notes are on the crystal's structure and ground state.", "The magnetic order is undecided, since the lowest states are too close to rank with confidence.", "The gap depends on the order: in r²SCAN+U and on the same k-points, another state, with opposed spins and no net moment, has a gap that is 0.41 eV wider.", "The electrons with a U may settle in several states, and this is the lowest that a search found in this cell."]}, "run_times": {"this_property": ["r²SCAN+U single point with electric field gradients (12 atoms, 392 k-points, spin-polarised): 28 s on 16 vCPUs (AMD EPYC).", "r²SCAN+U single point (12 atoms, 392 k-points, spin-polarised): 42 s on 16 vCPUs (AMD EPYC).", "Together these used 19 vCPU-minutes."]}}